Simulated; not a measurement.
{"what": "Modifying a surface, as before an etch: added HF, on a rearranged form of amorphous Al₂O₃ with OH", "coverage": "2 HF molecules in the cell, which is 1.8 per nm²", "series": "The coverage changes, through 1, 2, 4, 6 and 8 in the cell.", "method": "Plane-wave PAW DFT in our DFT code, with a smooth cutoff centred on 570 eV, a Γ-centred 2×2 mesh, a dipole correction, and Gaussian smearing of 0.02 eV, extrapolated to zero. Slabs and gases were relaxed in r²SCAN+rVV10. RPBE, rev-vdW-DF2 and HSE06 are single points on the r²SCAN+rVV10 structures and lattice, and of those only rev-vdW-DF2 has dispersion. The cell keeps the untreated lattice, so a modified layer can be strained. Energies have no zero-point, thermal or spin–orbit terms, and none is a barrier. Each slab's energy had a search for lower electronic states, spin-polarised ones included (a lighter one in HSE06). Each gas is the lowest of a few shapes, in each functional's own lowest spin, which needn't be the measured ground state.", "starting_surface": "Al₃₆H₁₄O₆₁, over 110.9 Å². The slab was cut from a glass that the learned potential PET-MAD-S 1.6 quenched from the melt, and that r²SCAN+rVV10 relaxed to zero stress. Its lower part is held, and carries three split water molecules. That potential placed the water, and annealed the slab, and r²SCAN+rVV10 then chose among several forms. This is one patch of 1.1 nm² of one glass, whose sites differ from each other and from other patches'. All that, and any count in its name, describes the surface as it was first made. A further search with nothing added, on learned potentials and then in DFT, found a rearranged form, which is the start here. Its energy against the first, in eV a cell, is -0.96 in r²SCAN+rVV10, -0.97 in RPBE and -1.06 in rev-vdW-DF2. Back bonds broken: 7 Al–O. New ones: 8 Al–O. It has 2 fewer OH and 1 more H₂O. Some H has gone into the slab, down to 3.5 Å under the first form's top cation. Atoms other than H, N, O, S and halogens that lie over 1.2 Å from the first places that they best match: 1 Al (up to 1.3 Å). A real surface needn't have this form.", "search": "Basin hopping with short anneals, on the learned potentials PET-MAD-XS and PET-MAD-S (1.6), which have no spin, tried 3,744 structures, with the added atoms on the surface, in its bonds and beneath it. From the lowest, 400 more were tried on another learned potential. The lowest from a search that began on the surface as it was first made was a start and a candidate too. The lowest structures with other added elements were also tried here, first on a learned potential. The structure shown was missed by this coverage's own search, and made from the lowest with another element in the added one's place. The surface's own atoms could move, but none was added or lost. A structure didn't count if a molecule had come off (but for a hydride that hydrogen bonds hold), if two like added atoms had bonded, if one lay among the held atoms, or if it stood over 6 Å above the starting top. DFT calculated 22 of them and relaxed 15, with PET-MAD-S choosing the optimiser's steps. The lowest in this cell needn't be the real surface's form, nor one that it can reach.", "known_errors": "This surface's values haven't been checked against measurements. On elemental metals, r²SCAN+rVV10 overbound 14 measured adatoms by a mean 12% of their bonds (0.41 eV), and RPBE erred by 5%. Against nine measured enthalpies of reactions among main-group gases, the bare electronic energies were off by a mean 2% (0.16 eV) in r²SCAN+rVV10, 8% in RPBE, 5% in rev-vdW-DF2 and 2% in HSE06. Against four of tungsten's fluorides, which also lack spin–orbit coupling, r²SCAN+rVV10 overbound by a mean 7% (0.9 eV). Removal energies haven't been checked against measurements, and aren't etch rates. They can jump by several eV between coverages, with how well the hole heals. Of about 1,600 whose remaining atoms another calculation also reached, a fifth were over 10% lower with the rest in its lowest known form. RPBE's removal energies can be far below the others'. In one test each on Si, TiN and HfO₂, relaxing the slabs in RPBE at its own volume raised them by 1, 5 and 19% (up to 0.65 eV), which closed under a fifth of that difference. A second search, twice as hard and from another seed, ended over 0.05 eV a cell above or below the first in 3 of 78 plain overlayers, and in 33 of 76 rebuilt layers. Those 33 differed by a median 3% of the mean reaction energy (0.04 eV), and four by over 10%. On the same structures and one k-point, VASP differed from our DFT code by a mean 0.7% in both 173 reaction energies (0.01 eV) and 100 removal energies (0.03 eV). Lower structures can still have been missed. A rebuilt layer's shift of levels depends on the structure that its search ended in, which all the methods share. In 76 such layers a second search moved it by a mean 22% (0.24 eV) in r²SCAN+rVV10, and by up to 2 eV, with a change of sign. It moved 78 plain overlayers' shifts by a mean 4%, and seven of those by 0.05 to 0.5 eV.", "lowest_structure_in_r²SCAN+rVV10": "Back bonds broken in the cell: 2. Added atoms that lie beneath a neighbour, other than H on N, O or a halogen: 0. Atoms other than H, N, O, S and halogens that lie over 1.2 Å from the starting places that they best match: 1 Al (up to 1.2 Å). Still whole: 0 of the 2 HF. New bonds to the starting surface's terminal groups aren't counted, though those can take part.", "reaction_energies_eV (negative is downhill)": [{"reaction": "HF(g) → HF(surface, split or whole)", "mean_from_the_starting_surface": {"r²SCAN+rVV10": -1.64, "RPBE": -1.12, "rev-vdW-DF2": -1.44, "HSE06": -1.44}, "methods_on_its_sign": "they agree", "mean_from_1_to_2_in_the_cell": {"r²SCAN+rVV10": -1.36, "RPBE": -0.83, "rev-vdW-DF2": -1.14, "HSE06": -1.12}}], "taking_off_an_atom": {"about": "The energy to take one atom of the surface into the gas, alone or with ligands from within 5 Å. PET-MAD-S ranked up to 12 unlike atoms that have enough within that reach, mostly with only their own and the nearest others, and DFT relaxed what the easiest of those left behind. That had no further search, so each value is an upper bound on its reaction's energy in this cell. A lone atom was taken from a modified site. Bonds and moves are net changes, since a like atom can drop into the hole. Only these products were tried.", "from_this_surface": [{"leaves_as": "H₂O(g)", "its_unpaired_electrons_in_r²SCAN+rVV10": 0, "energy_eV": {"r²SCAN+rVV10": 1.2, "RPBE": 0.47, "rev-vdW-DF2": 1.04, "HSE06": 0.84}, "methods_on_the_sign": "they agree", "bonds_cut": {"Al–O": 1}, "its_ligands": "It had 2 of its 2 ligands already.", "atoms_tried": 12, "largest_move_of_the_rest_Å": 0.21, "with_the_rest_in_its_lowest_known_form": {"about": "Another calculation reached a lower structure of the remaining atoms, by taking H₂O off the surface with added HF (2 in the cell), in another structure of that surface. Getting there from this one may take several hops, which weren't calculated.", "energy_eV": {"r²SCAN+rVV10": 0.84, "RPBE": 0.17, "rev-vdW-DF2": 0.66, "HSE06": 0.55}}}]}, "the_modified_layer": {"about": "All in r²SCAN+rVV10, as means over each group. For the surface's own atoms, two numbers are the values before and after the modification. Bonds are judged by distance. A back bond joins two of the starting surface's atoms, other than H and terminal groups, and counts as broken once it's 25% longer or another atom has gone into it. ICOHP (more negative for a stronger covalent bond, and not a bond energy) and the bond order ICOBI come from our DFT code's own, still provisional projection, and compare only between bonds of the same elements. Bader's charges are left out where their basins are in doubt. Löwdin's depend on the projection, and show only trends.", "added_atoms": [{"atoms": "2 F, bonded to 1 Al", "height_over_those_Å": 1.45, "Bader_charge_e": -0.89, "Löwdin_charge_e": -0.56, "F–Al": {"length_Å": 1.684, "ICOHP_eV": -7.3, "ICOBI": 0.58}}, {"atoms": "2 H, bonded to 1 O", "height_over_those_Å": 0.5, "Bader_charge_e": 0.61, "Löwdin_charge_e": 0.4, "H–O": {"length_Å": 0.967, "ICOHP_eV": -9.43, "ICOBI": 0.77}}], "lowest_and_highest_added_atom_over_the_starting_top_Å": [-4.77, -0.49], "mean_distance_to_the_nearest_like_added_atom_Å": {"H": 6.78, "F": 6.1}, "the_surface's_atoms": [{"atoms": "2 Al, bonded to 1 F of the added atoms", "rise_Å": 0.4, "Bader_charge_e": [2.58, 2.6], "change_of_Löwdin_charge_e": 0.06, "back_bonds_an_atom": {"before": 4.0, "kept": 3.5, "broken": 0.5}, "kept_back_bonds": {"to": "O", "length_Å": [1.855, 1.855], "ICOHP_eV": [-5.21, -5.2], "ICOBI": [0.49, 0.485]}}, {"atoms": "2 O, bonded to 1 H of the added atoms", "rise_Å": -0.16, "Bader_charge_e": [-1.71, -1.5], "change_of_Löwdin_charge_e": 0.13, "back_bonds_an_atom": {"before": 3.0, "kept": 2.0, "broken": 1.0}, "kept_back_bonds": {"to": "Al", "length_Å": [1.918, 1.869], "ICOHP_eV": [-4.99, -5.17], "ICOBI": [0.453, 0.443]}}], "broken_back_bonds_in_the_cell": 2}, "levels_eV": {"about": "The edges are the highest filled and lowest empty levels on the mesh, from the vacuum over the top face. The whole slab's are often states of its untreated back, so the upper half's take only levels with a third or more of their weight above about the starting slab's middle, and can jump by 1 eV or more as a level crosses that share. They are a thin slab's, which may be surface states, and aren't the bulk's ionisation energy or electron affinity.", "edges": {"r²SCAN+rVV10": {"before": {"whole_slab": [-5.89, -1.68], "upper_half": [-5.89, -1.68]}, "after": {"whole_slab": [-6.52, -2.0], "upper_half": [-6.74, -2.0]}}, "HSE06": {"before": {"whole_slab": [-6.72, -1.47], "upper_half": [-6.72, -1.47]}, "after": {"whole_slab": [-7.34, -1.79], "upper_half": [-7.56, -1.79]}}}, "rise_of_the_vacuum_level_over_the_held_atoms'_potential": {"r²SCAN+rVV10": 0.45, "RPBE": 0.45, "rev-vdW-DF2": 0.43, "HSE06": 0.46}}, "other_structures": {"others_that_r²SCAN+rVV10_relaxed_to_within_0.01_to_0.2_eV_a_cell": 5, "some_with_other_sites_or_bonds (which needn't be the next lowest)": [{"r²SCAN+rVV10_energy_above_this_one_eV_a_cell": 0.05, "added_atoms": "2 F bonded to 1 Al; 2 H bonded to 1 O. Broken bonds of the surface's own: 1."}, {"r²SCAN+rVV10_energy_above_this_one_eV_a_cell": 0.96, "added_atoms": "2 F bonded to 1 Al; 2 H bonded to 1 O. Broken bonds of the surface's own: 0."}]}, "structure": {"about": "Relaxed in r²SCAN+rVV10, in Cartesian Å, and without its 35 deepest atoms.", "cell": [[10.363, 0.0, 0.0], [-0.074, 10.699, 0.0], [0.0, 0.0, 31.0]], "added": ["F 9.67 1.98 13.19", "F 4.87 5.74 12.97", "H 10.28 10.03 10.82", "H 5.98 5.14 8.91"], "others": ["H 8.76 10.26 13.44", "H 4.98 0.87 13.14", "H 9.13 4.92 12.77", "O 8.22 9.87 12.75", "O 5.32 0.13 12.64", "H 0.89 1.46 12.47", "O 8.42 4.43 12.35", "H 8.47 7.72 12.24", "H 0.63 7.97 12.07", "Al 6.99 0.05 12.07", "Al 8.75 2.71 11.98", "O 8.81 6.90 11.86", "O 7.27 1.80 11.74", "H 2.00 0.59 11.67", "O 1.42 1.39 11.66", "Al 4.77 5.64 11.29", "Al 7.55 5.63 11.15", "O 0.76 8.22 11.15", "O 3.17 9.87 11.14", "O 6.20 4.43 11.00", "O 3.26 6.78 10.95", "O 6.27 6.90 10.88", "O 3.52 4.27 10.86", "Al 4.62 10.70 10.69", "Al 2.55 8.35 10.68", "O 0.58 5.59 10.68", "O 6.26 9.85 10.66", "O 4.62 1.79 10.65", "Al 6.15 2.72 10.58", "O 9.62 2.80 10.49", "Al 2.29 5.35 10.29", "Al 9.80 7.08 10.26", "O 10.04 10.63 10.10", "Al 6.75 8.29 9.93", "Al 3.19 2.71 9.86", "Al 0.56 1.64 9.78", "O 8.52 8.43 9.68", "Al 10.20 4.30 9.67", "O 8.63 5.60 9.66", "O 1.46 3.38 9.54", "O 2.26 1.11 9.35", "O 6.92 2.59 9.07", "O 2.34 8.65 8.93", "Al 9.06 9.88 8.76", "O 4.52 10.49 8.69", "O 5.29 5.75 8.63", "O 2.51 5.74 8.57", "O 0.04 7.07 8.53", "Al 2.74 10.37 8.53", "O 4.22 3.29 8.50", "H 5.08 2.87 8.36", "O 7.61 0.02 8.26", "O 9.81 1.37 8.23", "O 6.17 8.32 8.21", "Al 1.74 7.22 8.05", "Al 8.02 1.77 8.04", "O 10.01 4.49 7.88", "Al 8.96 5.98 7.76", "Al 5.97 10.06 7.71", "Al 4.01 4.95 7.60", "O 9.97 9.60 7.25", "Al 5.88 6.84 7.18", "O 7.27 5.50 7.12", "O 1.94 10.63 6.96", "Al 0.95 4.02 6.78", "Al 0.23 0.58 6.74", "O 4.10 6.63 6.67", "O 2.73 4.05 6.62", "O 7.60 2.53 6.50", "O 9.01 7.10 6.36", "O 1.59 7.61 6.33", "O 0.80 2.33 6.24", "O 5.13 4.17 6.17", "Al 10.31 8.27 6.16", "Al 6.88 4.15 6.11", "O 5.97 10.43 5.97"]}, "run_times": ["r²SCAN+rVV10 relaxation of the starting surface in our DFT code, with other functionals' single points, 2 runs (111 atoms): 386 to 789 s each on 16 vCPUs (AMD EPYC, Intel Xeon).", "r²SCAN+rVV10 relaxations of a gas in our DFT code, with other functionals' single points, 2 runs (2 to 3 atoms): 800 to 1,851 s each on 8 vCPUs (AMD EPYC).", "r²SCAN+rVV10 relaxations with the treatment undone, in our DFT code (111 atoms): 96 s on 16 vCPUs (AMD EPYC).", "HSE06 single points in our DFT code, from r²SCAN+rVV10's states (111 atoms): 566 s on 32 vCPUs (Intel Xeon).", "basin hopping on the learned potentials PET-MAD-XS and PET-MAD-S (1.6), 2 runs (115 atoms): 1,261 to 1,909 s each on 16 vCPUs (AMD EPYC).", "random changes to structures, with no calculation, 2 runs: 7 to 8 s each on 4 vCPUs (Intel Xeon).", "relaxations with a learned potential, and not DFT, 3 runs (115 atoms): 2 to 31 s each on one shared H100.", "r²SCAN+rVV10 relaxations of a coverage's candidates in our DFT code, with other functionals' single points, 2 runs (115 atoms): 344 to 2,802 s each on 16 vCPUs (AMD EPYC, Intel Xeon).", "r²SCAN+rVV10 relaxations of the surfaces that products leave behind, in our DFT code, with other functionals' single points (112 atoms): 1,088 s on 16 vCPUs (Intel Xeon).", "HSE06 single points in our DFT code, from r²SCAN+rVV10's states (115 atoms): 44 s on one H100."]}